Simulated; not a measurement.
{"formula": "Tl2PaPuS4", "space_group": "P2/m", "property": "plasma frequency and Fermi velocity", "method": {"name": "r²SCAN+rVV10", "program": "The DFT code and BoltzTraP2 26.3.1", "known_error": "In our tests on 28 metals, its plasma frequencies missed the measured ones by 13% in the median and were mostly too high, most of all in the magnets Fe and FeSn, at 1.7 and 2.6 times the measured."}, "notes": ["BoltzTraP2 interpolated the bands from 364 irreducible k-points. The sums over the Fermi surface are at 300 K, without spin–orbit coupling. The plasma frequency is Drude's, unscreened. All electrons are taken to have one mean free path λ, which isn't calculated. Correlations that make electrons heavier are left out.", "In reality an actinide's 5f bands are much changed by spin–orbit coupling and by correlation, which are left out, so these figures are only a rough guide wherever those bands reach the Fermi level.", "These are the figures of the magnetic order that is given, and can change much with that order.", "The remaining notes are on the crystal's structure and ground state.", "Few compounds of Pa have been made, so a missing competing phase is likelier than usual.", "A partly filled 5f shell has several states in r²SCAN, and a calculation can end in one that is up to 0.1 eV per atom above the lowest, with another gap and another ranking of the magnetic orders.", "The ground state's moments on protactinium and plutonium are the spins alone, without the orbital moments that spin–orbit coupling brings. The real moments on protactinium and plutonium, and their order, may be quite different, or they may vanish.", "r²SCAN puts the filled 5f levels of protactinium and plutonium too high and the empty ones too low, which can close a gap.", "r²SCAN+rVV10 can give a metal moments that are too large, or that the real one lacks, and can choose the wrong order."], "caution": "Some of these results are doubtful; see the notes after them.", "values": {"plasma_frequency_eV": 0.96, "rms_fermi_velocity_1e5_m_per_s": 1.83, "resistivity_times_mean_free_path_1e-16_ohm_m2": 102, "lowest_plasma_frequency_eV": 0.02, "highest_plasma_frequency_eV": 1.45, "resistivity_times_mean_free_path_along_best_axis_1e-16_ohm_m2": 46.1, "resistivity_times_mean_free_path_along_worst_axis_1e-16_ohm_m2": null}, "structure": {"cell": {"a": 7.014, "b": 4.031, "c": 7.873, "beta": 107.11}, "sites": [["Tl", "1a", 0, 0, 0], ["Tl", "1e", 0.5, 0.5, 0], ["Pa", "1f", 0, 0.5, 0.5], ["Pu", "1g", 0.5, 0, 0.5], ["S", "2m", 0.2266, 0, 0.7015], ["S", "2n", 0.2564, 0.5, 0.2973]], "relaxed_in": "r²SCAN+rVV10", "starting_structure": "a calculated one from the Alexandria database"}, "ground_state": {"method": "r²SCAN+rVV10", "program": "dft", "energy_above_hull_meV_per_atom": 92, "magnetic_order": "antiferromagnetic", "kind_of_order_is_decided_in_this_method": false}, "notes_on_the_results": {"notes": ["The plasma frequency is 1.45 eV along b, 0.80 along a and 0.02 normal to the ab plane, with a root mean square of 0.96. On their own k-mesh, these sums have 0.28 states per eV and atom at the Fermi level.", "The resistivity times λ is 46.1 × 10⁻¹⁶ Ω m² along b, 129 along a and over 100000 normal to the ab plane, with a harmonic mean of 102. A product of over 999 isn't given as a value, since it is only rough, and the k-mesh's noise can make it far too low.", "A plasma frequency under 0.2 eV may be mostly the k-mesh's noise.", "In this method it has few carriers, whose number rests on a slight overlap of the bands, so these figures are only rough.", "The remaining notes are on the crystal's structure and ground state.", "The magnetic order is undecided, since the lowest states are too close to rank with confidence.", "Spin–orbit coupling takes the ground state's density of states at the Fermi level from 0.30 to 0.42 per eV per atom."]}, "run_times": {"this_property": ["r²SCAN+rVV10 single point with band energies, 5 runs (16 atoms, 216 k-points, spin-polarised): from 1.8 min (bands at 52 k-points) to 6.0 min (bands at 364 k-points) on 16 vCPUs, summing to 21 min.", "BoltzTraP2, band interpolation and Boltzmann transport, 3 runs (16 atoms, 16 bands): from 5 s (52 irreducible k-points) to 5 s (364 irreducible k-points) on 4 vCPUs (AMD EPYC), summing to 15 s.", "Together these used 5.6 vCPU-hours."]}}